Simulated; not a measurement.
{"formula": "ErMn2Si2", "space_group": "I4/mmm", "property": "electric field gradients and quadrupole couplings", "method": {"name": "r²SCAN", "program": "our DFT code", "known_error": "In our tests on 74 crystals, none a known magnet or with a U, 83 quadrupole couplings lay typically 10% from the measured ones, but small ones can be far off, and in four salts with nearly degenerate d orbitals Fe's Mössbauer splittings were mostly 1.6 to 3 times too large."}, "notes": ["The gradients are for atoms at rest. Vzz is the tensor's principal value of largest size. A coupling is the size of eQVzz/h, for the isotope's tabulated quadrupole moment Q (Stone, IAEA, INDC(NDS)-0833, 2021).", "The gradients are those of the magnetic state, whose order, uneven filling of the orbitals or slight distortion can give a site a gradient or an asymmetry that the structure's symmetry forbids. Where it makes a site's atoms differ, the largest is given. An NQR line leaves out the hyperfine field of that order, which would split it.", "In our tests on five metals of lanthanides with 4f in the core, each relaxed in both codes, our DFT code's and VASP's gradients at atoms other than the lanthanide and Pt differed by up to a quarter, and small ones and their asymmetries by more.", "Any hyperfine field from the 4f moments of Er is left out.", "The remaining notes are on the crystal's structure and ground state.", "Er is calculated as trivalent, with its 4f electrons held in the core, so their moment and levels are left out. Its PAW file is pslibrary's, regenerated with an added f projector that was set by agreement with VASP.", "r²SCAN can give a metal moments that are too large, or that the real one lacks, and can choose the wrong order."], "caution": "Some of these results are doubtful; see the notes after them.", "values": {"sites": {"Er": {"Vzz_1e21_V_per_m2": null}, "Mn": {"Vzz_1e21_V_per_m2": 0.92, "asymmetry": 0.0, "Vzz_axis": "along c", "isotope": "55Mn", "quadrupole_coupling_size_MHz": 7.32, "highest_NQR_line_MHz": 2.2}, "Si": {"Vzz_1e21_V_per_m2": 1.64, "asymmetry": 0.0}}}, "structure": {"cell": {"a": 3.855, "c": 10.426}, "sites": [["Er", "2a", 0, 0, 0], ["Mn", "4d", 0, 0.5, 0.25], ["Si", "4e", 0, 0, 0.3832]], "relaxed_in": "r²SCAN", "starting_structure": "a calculated one from the Materials Project"}, "ground_state": {"method": "r²SCAN", "program": "our DFT code", "energy_above_hull_meV_per_atom": 0, "magnetic_order_without_4f_moments": "antiferromagnetic"}, "notes_on_the_results": {"notes": ["In 10²¹ V/m², Vzz comes out as −8.32 (asymmetry 0.00) at Er. That isn't given as a value, since the 4f electrons are frozen as a round shell, which leaves out their own gradient.", "By Löwdin's projections, Mn's d orbitals hold 5.88 electrons, and dxy + dx²−y² − (dxz + dyz)/2 − dz² is +0.02, with z along the axis of Vzz. These counts move charge from anions to cations, so they compare only between sites with like neighbours, and to about 0.03 electron. A positive imbalance makes Vzz more positive, but uneven p orbitals, which aren't counted, often outweigh it.", "At Si, a coarser mesh of k-points may change the gradient by up to a quarter, or by 0.04 × 10²¹ V/m² where it is small."]}, "run_times": {"this_property": ["Our DFT code, r²SCAN single point with electric field gradients, 2 runs (10 atoms, spin-polarised): 12 s (1,152 k-points) and 25 s (2,560 k-points) on 16 vCPUs (AMD EPYC).", "Our DFT code, r²SCAN single point (10 atoms, 588 k-points, spin-polarised): 9 s on 16 vCPUs (AMD EPYC).", "Together these used 12 vCPU-minutes."]}}